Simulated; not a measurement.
{"formula": "TiAgAl6", "space_group": "P-6m2", "property": "orbital make-up of the electronic states", "method": {"name": "r²SCAN, with Löwdin's projections of the states", "program": "our DFT code", "known_error": "In our tests on 61 crystals, our DFT code and VASP agreed within 0.05 eV on a centre and 1 point on a share nine times in ten, but another choice of orbitals often changes a share by 10 to 60% of itself, and typically moves a centre by 0.1 eV, or by 0.3 for an early metal's d and 0.7 for a metal's p."}, "notes": ["Our DFT code projects the states on free atoms' orbitals, made orthogonal by Löwdin's method, and our own script averages over energy, so counts and shares are approximate.", "A shell's centre is the mean energy of the middle 80% of its filled states, over all its element's atoms, and its marks are the means around their 10% and 90% points. Its count includes its share of the bonds, so a formally empty shell has one too.", "Energies are from the Fermi level, and states are counted down to −12 eV, or −17 for Ti 3d and Al 3p. A shell may have gaps between its marks, so its centre is a mean and needn't be a level. Weight in a distant band can pull a mark far out, and the centre too.", "Densities of states are of both spins, and are converged to about 5%, except beside narrow peaks and in dips. Those at the Fermi level are averaged over about 0.1 eV, so beside a steep edge they take in its tail.", "The rest of the states lies in shells that aren't named, such as most elements' outer s, or in no orbital, as between the atoms. Most metals' empty p shells aren't projected on, so their neighbours' counts and shares take in part of that weight."], "structure": {"cell": {"a": 5.54, "c": 4.894}, "sites": [["Ti", "1a", 0, 0, 0], ["Ag", "1d", "1/3", "2/3", 0.5], ["Al", "3j", 0.5007, 0.4993, 0], ["Al", "3k", 0.837, 0.163, 0.5]], "relaxed_in": "r²SCAN", "starting_structure": "a calculated one from the Open Quantum Materials Database"}, "values": {"filled_shells": {"Ti 3d": {"electrons_per_atom": 3.2, "centre_eV": -1.43, "lower_mark_eV": -4.4, "upper_mark_eV": -0.2}, "Ag 4d": {"electrons_per_atom": 9.7, "centre_eV": -6.0, "lower_mark_eV": -6.8, "upper_mark_eV": -4.1}, "Al 3p": {"electrons_per_atom": 2.2, "centre_eV": -4.07, "lower_mark_eV": -8.2, "upper_mark_eV": -0.9}}, "states_at_the_fermi_level_per_eV_per_atom": 0.38, "mean_states_per_eV_per_atom_in_ranges_from_the_fermi_level": {"−1.5 to 0 eV": 0.49, "−0.3 to 0 eV": 0.47, "0 to 0.3 eV": 0.39, "0 to 1.5 eV": 0.37}, "shares_at_the_fermi_level_percent": {"Ti 3d": 39, "Al 3p": 37, "Ag 4d": 2, "the rest": 22}, "states_at_the_fermi_level_per_eV_per_atom_of_its_element": {"Ti 3d": 1.2, "Ag 4d": 0.05, "Al 3p": 0.19}}, "ground_state": {"method": "r²SCAN", "program": "our DFT code", "energy_above_hull_meV_per_atom": 114, "magnetic_order": "none"}, "notes_on_the_results": {"notes": ["Within 1.5 eV of the Fermi level the density of states, per eV and atom and averaged over about 0.1 eV, is highest (0.72) at −1.15 eV. It stays above half of that from −1.73 to +0.72 eV, which reaches beyond those 1.5 eV. Within 1.5 eV of the Fermi level it is lowest (0.29) at +1.10 eV."]}, "run_times": {"this_property": ["Our DFT code, r²SCAN single point with density of states (8 atoms, 448 k-points, 14×14×14 k-mesh for the density of states): 30 s on 4 vCPUs (AMD EPYC)."]}}